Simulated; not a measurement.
{"formula": "C14H22N8O12", "space_group": "P-1", "property": "electric field gradients and quadrupole couplings", "method": {"name": "r²SCAN+rVV10", "program": "dft", "known_error": "In our tests on 74 crystals, 83 quadrupole couplings of various elements lay typically 10% from the measured ones, and within 25% four times in five, though small ones can be far off."}, "notes": ["The gradients are for atoms at rest. Vzz is the tensor's principal value of largest size. A coupling is the size of eQVzz/h, for the isotope's tabulated quadrupole moment Q (Stone, IAEA, INDC(NDS)-0833, 2021). A site's number counts its element's sites in the structure's order.", "Our tests had no ²H, and no ¹⁴N in a molecule. Where water or a CH₃, NH₃ or NH₄ group turns, a measured coupling is an average, and can be far smaller.", "The remaining notes are on the crystal's structure and ground state.", "In a crystal of molecules, the gap in r²SCAN+rVV10 was typically 35 to 45% narrower than by G₀W₀ in our tests."], "caution": "Some of these results are doubtful; see the notes after them.", "values": {"sites": {"C1": {"Vzz_1e21_V_per_m2": 3.75, "asymmetry": 0.48}, "C2": {"Vzz_1e21_V_per_m2": 4.39, "asymmetry": 0.06}, "C3": {"Vzz_1e21_V_per_m2": 2.58, "asymmetry": 0.33}, "C4": {"Vzz_1e21_V_per_m2": 3.34, "asymmetry": 0.27}, "C5": {"Vzz_1e21_V_per_m2": -3.53, "asymmetry": 0.85}, "C6": {"Vzz_1e21_V_per_m2": -3.46, "asymmetry": 0.79}, "C7": {"Vzz_1e21_V_per_m2": 3.42, "asymmetry": 0.42}, "H1": {"Vzz_1e21_V_per_m2": 2.81, "asymmetry": 0.05, "isotope": "2H", "quadrupole_coupling_size_MHz": 0.194, "highest_NQR_line_MHz": 0.148}, "H2": {"Vzz_1e21_V_per_m2": 2.6, "asymmetry": 0.06, "isotope": "2H", "quadrupole_coupling_size_MHz": 0.18, "highest_NQR_line_MHz": 0.138}, "H3": {"Vzz_1e21_V_per_m2": 2.57, "asymmetry": 0.04, "isotope": "2H", "quadrupole_coupling_size_MHz": 0.178, "highest_NQR_line_MHz": 0.135}, "H4": {"Vzz_1e21_V_per_m2": 2.78, "asymmetry": 0.03, "isotope": "2H", "quadrupole_coupling_size_MHz": 0.192, "highest_NQR_line_MHz": 0.145}, "H5": {"Vzz_1e21_V_per_m2": 2.55, "asymmetry": 0.09, "isotope": "2H", "quadrupole_coupling_size_MHz": 0.176, "highest_NQR_line_MHz": 0.136}, "H6": {"Vzz_1e21_V_per_m2": 2.04, "asymmetry": 0.09, "isotope": "2H", "quadrupole_coupling_size_MHz": 0.141, "highest_NQR_line_MHz": 0.109}, "H7": {"Vzz_1e21_V_per_m2": 2.65, "asymmetry": 0.07, "isotope": "2H", "quadrupole_coupling_size_MHz": 0.183, "highest_NQR_line_MHz": 0.14}, "H8": {"Vzz_1e21_V_per_m2": 2.21, "asymmetry": 0.1, "isotope": "2H", "quadrupole_coupling_size_MHz": 0.153, "highest_NQR_line_MHz": 0.119}, "H9": {"Vzz_1e21_V_per_m2": 2.66, "asymmetry": 0.06, "isotope": "2H", "quadrupole_coupling_size_MHz": 0.184, "highest_NQR_line_MHz": 0.14}, "H10": {"Vzz_1e21_V_per_m2": 2.12, "asymmetry": 0.17, "isotope": "2H", "quadrupole_coupling_size_MHz": 0.146, "highest_NQR_line_MHz": 0.116}, "H11": {"Vzz_1e21_V_per_m2": 2.57, "asymmetry": 0.08, "isotope": "2H", "quadrupole_coupling_size_MHz": 0.177, "highest_NQR_line_MHz": 0.137}, "O1": {"Vzz_1e21_V_per_m2": 21.3, "asymmetry": 0.92, "isotope": "17O", "quadrupole_coupling_size_MHz": 13.2, "highest_NQR_line_MHz": 3.54}, "O2": {"Vzz_1e21_V_per_m2": 22.0, "asymmetry": 0.7, "isotope": "17O", "quadrupole_coupling_size_MHz": 13.6, "highest_NQR_line_MHz": 3.79}, "O3": {"Vzz_1e21_V_per_m2": 21.2, "asymmetry": 0.95, "isotope": "17O", "quadrupole_coupling_size_MHz": 13.1, "highest_NQR_line_MHz": 3.5}, "O4": {"Vzz_1e21_V_per_m2": 20.7, "asymmetry": 0.99, "isotope": "17O", "quadrupole_coupling_size_MHz": 12.8, "highest_NQR_line_MHz": 3.4}, "O5": {"Vzz_1e21_V_per_m2": 21.3, "asymmetry": 0.77, "isotope": "17O", "quadrupole_coupling_size_MHz": 13.2, "highest_NQR_line_MHz": 3.62}, "O6": {"Vzz_1e21_V_per_m2": 21.7, "asymmetry": 0.64, "isotope": "17O", "quadrupole_coupling_size_MHz": 13.4, "highest_NQR_line_MHz": 3.77}, "N1": {"Vzz_1e21_V_per_m2": 0.37, "asymmetry": 0.19, "Vzz_axis": "towards a neighbouring O", "isotope": "14N", "quadrupole_coupling_size_MHz": 0.183, "highest_NQR_line_MHz": 0.146}, "N2": {"Vzz_1e21_V_per_m2": -3.27, "asymmetry": 0.94, "Vzz_axis": "at 38° to the line to its nearest atom, an H", "isotope": "14N", "quadrupole_coupling_size_MHz": 1.62, "highest_NQR_line_MHz": 1.59}, "N3": {"Vzz_1e21_V_per_m2": 2.08, "asymmetry": 0.75, "Vzz_axis": "at 88° to the line to its nearest atom, an H", "isotope": "14N", "quadrupole_coupling_size_MHz": 1.03, "highest_NQR_line_MHz": 0.963}, "N4": {"Vzz_1e21_V_per_m2": 0.32, "asymmetry": 0.17, "Vzz_axis": "at 76° to its shortest bond (to O)", "isotope": "14N", "quadrupole_coupling_size_MHz": 0.157, "highest_NQR_line_MHz": 0.125}}}, "structure": {"cell": {"a": 6.233, "b": 8.185, "c": 10.638, "alpha": 88.08, "beta": 101.44, "gamma": 109.96}, "sites": [["C", "2i", 0.0111, 0.3501, 0.3233], ["C", "2i", 0.0537, 0.7237, 0.9123], ["C", "2i", 0.0872, 0.7755, 0.7895], ["C", "2i", 0.145, 0.8434, 0.0153], ["C", "2i", 0.2103, 0.9478, 0.7728], ["C", "2i", 0.2637, 0.0145, 0.9929], ["C", "2i", 0.3742, 0.4951, 0.4799], ["H", "2i", 0.0451, 0.4104, 0.0735], ["H", "2i", 0.0261, 0.4818, 0.2938], ["H", "2i", 0.0926, 0.6877, 0.6023], ["H", "2i", 0.1241, 0.8073, 0.112], ["H", "2i", 0.246, 0.9976, 0.6805], ["H", "2i", 0.2449, 0.2326, 0.4238], ["H", "2i", 0.2857, 0.466, 0.5612], ["H", "2i", 0.3465, 0.3636, 0.3097], ["H", "2i", 0.3389, 0.1169, 0.0672], ["H", "2i", 0.3853, 0.1899, 0.8565], ["H", "2i", 0.3607, 0.6157, 0.4383], ["O", "2i", 0.1149, 0.7832, 0.3954], ["O", "2i", 0.2551, 0.0417, 0.4875], ["O", "2i", 0.2843, 1.0079, 0.291], ["O", "2i", 0.2789, 0.4252, 0.9057], ["O", "2i", 0.4807, 0.6333, 0.8001], ["O", "2i", 0.4715, 0.6173, 0.1945], ["N", "2i", 0.2186, 0.9426, 0.3902], ["N", "2i", 0.2509, 0.3523, 0.3821], ["N", "2i", 0.2919, 0.0606, 0.8736], ["N", "2i", 0.427, 0.4804, 0.8385]], "relaxed_in": "r²SCAN+rVV10", "starting_structure": "a measured one from the Crystallography Open Database"}, "ground_state": {"method": "r²SCAN+rVV10", "program": "dft", "energy_above_hull_meV_per_atom": 453, "magnetic_order": "none"}, "notes_on_the_results": {"notes": ["By Löwdin's projections, N1's p orbital along the axis of Vzz holds 0.98 electrons, and the two across it 1.07 each on average; N2's p orbital along the axis of Vzz holds 1.43 electrons, and the two across it 1.26 each on average; N3's p orbital along the axis of Vzz holds 1.19 electrons, and the two across it 1.36 each on average. These counts move charge from anions to cations, so they compare only between sites with like neighbours, and to about 0.03 electron. In our tests an imbalance of under 0.2 electron followed the gradient poorly.", "Where the asymmetry is near 1, Vzz's sign and axis say little.", "The remaining notes are on the crystal's structure and ground state.", "Its volume ends 7% smaller than in the measured structure from which it began. The calculation leaves out thermal and zero-point expansion."]}, "run_times": {"this_property": ["r²SCAN+rVV10 single point with electric field gradients (56 atoms, 90 k-points): 38 s on 16 vCPUs (Intel Xeon).", "r²SCAN+rVV10 single point (56 atoms, 90 k-points): 21 s on 16 vCPUs (AMD EPYC).", "Together these used 16 vCPU-minutes."]}}